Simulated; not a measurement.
{"formula": "MgSeO4", "space_group": "Pnma", "property": "point defect", "of": {"defect": "Mg vacancy"}, "method": {"name": "HSE06 supercell at one k-point, with the atoms held where r²SCAN left them after a search in PBEsol, and corrected for its size", "program": "VASP 6.6.1, with our DFT code for the band gap and the permittivities, and pydefect 0.10.1 for the correction", "known_error": "This sort of defect wasn't checked systematically, but donors' levels deeper than 0.1 eV were 0.3 eV from measured ones on average, and anion vacancies' 0.5 eV; it binds localised holes less deeply than our study in r²SCAN, by up to 2 eV in the widest gaps."}, "notes": ["Charges from +4 to −2 were calculated, in a supercell of 96 atoms whose images lie 11.3 Å apart. There, at one mean-value k-point, away from Γ, VASP relaxed 51 defect structures with PBEsol, and then, with r²SCAN, the best at each charge that the defect held. A relaxation stops, often at its first step in the second functional, once it is predicted to gain under 4 meV more in the first or 8 meV in the second, and that gain is counted. One that runs out of steps may have up to 50 meV left. The size correction (after Kumagai and Oba) uses a static permittivity of 7.2 to 8.5 by axis.", "Only the nearest neighbours are listed, so longer bonds may be left out.", "The remaining notes are on the crystal's structure and ground state.", "The gap in r²SCAN is typically 20 to 30% too narrow, by our tests."], "caution": "Some of these results are doubtful; see the notes after them.", "values": {"host_band_gap_eV": 5.63, "stable_charges": null, "transition_levels": [{"charges": "+4/+2", "above_valence_band_eV": 0.27, "below_conduction_band_eV": 5.36}, {"charges": "+2/+1", "above_valence_band_eV": 0.54, "below_conduction_band_eV": 5.09}, {"charges": "+1/0", "above_valence_band_eV": null, "below_conduction_band_eV": null}, {"charges": "0/-2", "above_valence_band_eV": null, "below_conduction_band_eV": null}]}, "structure": {"cell": {"a": 9.035, "b": 6.712, "c": 4.918}, "sites": [["Mg", "4a", 0, 0, 0], ["Se", "4c", 0.1808, 0.25, 0.4756], ["O", "4c", 0.1219, 0.25, 0.7941], ["O", "4c", 0.3644, 0.25, 0.4444], ["O", "8d", 0.1247, 0.0467, 0.3281]], "relaxed_in": "r²SCAN", "starting_structure": "a calculated one from the Materials Project"}, "ground_state": {"method": "r²SCAN", "program": "our DFT code", "energy_above_hull_meV_per_atom": 0, "magnetic_order": "none"}, "notes_on_the_results": {"notes": ["VASP then ran HSE06 on seven of the defect's structures and on the perfect cell, with the atoms held. Those are the states that were stable in r²SCAN or might become so, and the hybrid hasn't tested any other charge. The valence-band top is the perfect cell's highest level, moved by r²SCAN's step from its k-point to the true top, and the gap of 5.6 eV is HSE06's by our DFT code.", "The study in r²SCAN has these doubts. The closed shell at a charge of 0 came out unstable beside a stable open one, from whose structure it wasn't started. So a lower form or spin of it may have been missed, and its energy and levels aren't settled. By this method a hole also traps itself in the perfect crystal, by 0.91 eV, so no more than the rest of its depth binds it to the defect. The hybrid ran only on its structures, so a level beside a charge of 0 isn't settled here either.", "As the Fermi level rises through the gap, the defect's charge seems to go from +4 to +2, then +1, then 0, then −2. (+4/+2) lies 0.27 eV above the valence-band top and 5.36 eV below the conduction-band bottom. It takes more than one electron at once (negative U), and there the charge +3 lies 1.41 eV higher. (+2/+1) lies 0.54 eV above the valence-band top and 5.09 eV below the conduction-band bottom. (+1/0) isn't settled, and came out 1.73 eV above the valence-band top and 3.90 eV below the conduction-band bottom. (0/−2) isn't settled, and came out 1.81 eV above the valence-band top and 3.82 eV below the conduction-band bottom. It takes more than one electron at once, but there the charge −1 lies 0.04 eV higher, so near that a negative U isn't shown.", "Counting from the valence-band top, the study from r²SCAN's energies, in the same gap, has (+4/+2) at 0.25 eV; (+2/+1) at 0.60 eV; (+1/−1) unsettled at 1.38 eV; (−1/−2) at 2.60 eV. That study's energy at a charge of −1 isn't plain r²SCAN's, whose self-interaction tends to spread a carrier. The trapped hole's energy is taken from its orbital, as calculated in the same structure without that carrier. Not all of that study's levels are settled.", "At a charge of −2, its 6 nearest O (at first 1.99 to 2.25 Å away) move about 0.15 Å outwards. At a charge of 0, one O atom nearby moves 1.1 Å, and then has 1 O at 1.41 Å, while one other O atom moves 0.6 Å. At a charge of +1, with one unpaired electron and 91% of the atoms' spin on two O, one O atom nearby moves 2.1 Å, into the empty site, and then has 1 O at 1.28 Å, while one other O atom moves 2.1 Å towards the site. At a charge of +2, one O atom nearby moves 2.1 Å, into the empty site, and then has 2 O at 1.36 to 1.54 Å, while one other O atom moves 2.1 Å towards the site. At a charge of +4, one O atom nearby moves 2.2 Å, into the empty site, and then has 2 O at 1.33 to 1.52 Å, while 2 other O atoms move 1.2 to 2.1 Å towards the site, and 4 atoms have between them formed 3 O–O bonds of 1.33 to 1.53 Å.", "At a charge of +1, HSE06 leaves a force of 1.6 eV/Å, net of any in the perfect cell, on an atom, so that state might gain up to some tenths of an eV by relaxing. With self-interaction taken out, the study in r²SCAN traps a hole 2.60 eV from the valence-band top, at a charge of −1. Methods can differ by half an eV or more on such a carrier, even on one structure.", "At a charge of 0 or above, the vacancy's holes can bond the anions around it in many ways. So further starting structures brought those anions together, or moved one towards the empty site. The most promising new structures, if any, were also relaxed in r²SCAN, and count where it finds them clearly lower. A still lower one isn't ruled out. That near the valence-band top, and at so high a charge, (+4/+2) may not lie in the gap at all, given the error of the correction for the cell's size.", "In the study in r²SCAN, the last hole at a charge of +4 and +2 is bound hardly more deeply, if at all, than one that traps itself in the perfect crystal, which gains 0.91 eV with its self-interaction avoided. So it may belong or pass to the host, and those charges may not be stable. HSE06 often makes so wide a gap too narrow, by a few tenths of an eV or, in the widest, by over 2 eV, so levels may lie further from one edge or both than is given, and one just inside the true gap may be missed.", "Another form of this crystal is 2 meV per atom lower, so this one may be unstable to a distortion that this supercell can't hold."]}, "run_times": {"this_property": ["Our DFT code, r²SCAN single point (24 atoms, 36 k-points): 13 s on 4 vCPUs (AMD EPYC).", "Our DFT code, HSE06 single point with band energies (24 atoms, 16 k-points, bands at 2 k-points): 80 s on 16 vCPUs (AMD EPYC).", "Our DFT code, r²SCAN single point with band energies (24 atoms, 90 k-points, bands at 4 k-points): 21 s on 4 vCPUs (AMD EPYC).", "Our DFT code, r²SCAN DFPT Γ-point phonons, permittivity and Born charges with their ground state (24 atoms, 36 k-points, further k-points of its own for the field's response): 57 s on 16 vCPUs (AMD EPYC).", "pydefect, finite-size charge corrections, 60 runs: 2 to 7 s each on 4 vCPUs, summing to 2.8 min.", "Its runs, timed or not, include those on the perfect crystal, and the semilocal search for the defect's structures."]}}